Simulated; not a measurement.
{"formula": "CaAu2SnSe4", "space_group": "I222", "property": "phonon spectrum", "method": {"name": "harmonic phonons by finite displacements in r²SCAN+rVV10", "program": "Our DFT code for the forces and phonopy 4.13 for the interpolation, with our own scripts for the force constants and sums", "known_error": "In our tests of r²SCAN, 11 of 136 crystals with a measured structure had an imaginary mode, and in 7 crystals whose lowest mode was at 20i to 73i cm⁻¹, VASP's lay within 9 cm⁻¹ of it."}, "notes": ["The force constants are from frozen waves at 5 distinct wavevectors, on a superlattice that is at least 13 Å across.", "The LO–TO splitting is from Born charges and ε∞ found by perturbation theory in our DFT code with r²SCAN.", "The optical frequencies at Γ are without the shift of the longitudinal modes.", "The zone's boundary is listed only where a wave doubles the cell.", "The dispersion's lines are in the reciprocal axes of the conventional cell, and run from Γ up to the wave that doubles the primitive cell. A point with * is interpolated, which is least sure for the lowest branches, and can make a real mode imaginary. At ζ = 0 the longitudinal modes have their shift for that direction.", "A negative frequency is an imaginary one.", "Wavevectors q are in the reciprocal axes of the conventional cell.", "The values leave out spin–orbit coupling.", "The remaining notes are on the crystal's structure and ground state.", "The gap in r²SCAN+rVV10 is typically 20 to 30% too narrow, by our tests."], "caution": "Some of these results are doubtful; see the notes after them.", "structure": {"cell": {"a": 6.697, "b": 7.294, "c": 8.876}, "sites": [["Ca", "2a", 0, 0, 0], ["Au", "4h", 0.5, 0.2853, 0], ["Sn", "2d", 0, 0.5, 0], ["Se", "8k", 0.2111, 0.288, 0.8337]], "relaxed_in": "r²SCAN+rVV10", "starting_structure": "a calculated one from the Alexandria database"}, "values": {"has_imaginary_modes": true, "most_imaginary_frequency_cm-1": -55, "most_imaginary_at": "q = (0, 0, 1)", "highest_frequency_cm-1": 257, "optical_frequencies_at_gamma_cm-1": [29, 32, 49, 51, 55, 62, 62, 87, 112, 125, 148, 154, 183, 189, 194, 204, 216, 228, 230, 231, 244], "highest_longitudinal_frequency_at_gamma_cm-1": 245, "frequencies_at_zone_boundary_cm-1": {"q = (0, 0, 1)": [-55, -35, 26, 42, 43, 48, 50, 54, 57, 70, 93, 114, 131, 155, 160, 181, 184, 204, 204, 220, 224, 231, 243, 257], "q = (1/2, 0, 1/2)": [-43, 23, 30, 37, 43, 45, 45, 55, 55, 56, 82, 116, 123, 155, 163, 187, 192, 194, 203, 225, 229, 230, 240, 247], "q = (1/2, 1/2, 0)": [-30, -12, 32, 39, 44, 46, 48, 54, 60, 72, 85, 85, 134, 155, 163, 183, 194, 196, 219, 224, 228, 228, 238, 238], "q = (0, 1/2, 1/2)": [-30, 6, 30, 31, 40, 45, 52, 54, 58, 82, 89, 90, 134, 154, 160, 183, 188, 195, 218, 225, 226, 233, 235, 242]}, "dispersion_cm-1": {"(ζ, 0, 0)": {"ζ = 0": [0, 0, 0, 29, 36, 49, 51, 55, 62, 62, 88, 112, 125, 154, 154, 183, 189, 194, 204, 228, 229, 231, 236, 244], "ζ = 1/4*": [-22, 22, 27, 35, 36, 50, 50, 52, 55, 60, 80, 114, 123, 156, 157, 183, 193, 195, 204, 228, 228, 232, 235, 245], "ζ = 1/2*": [-41, -7, 33, 37, 39, 42, 47, 50, 54, 62, 82, 116, 122, 157, 161, 185, 193, 197, 204, 224, 227, 234, 236, 248], "ζ = 3/4*": [-51, -27, 27, 35, 43, 45, 48, 53, 54, 68, 89, 116, 128, 156, 161, 186, 187, 198, 204, 223, 228, 231, 239, 254], "ζ = 1": [-55, -35, 26, 42, 43, 48, 50, 54, 57, 70, 93, 114, 131, 155, 160, 181, 184, 204, 204, 220, 224, 231, 243, 257]}, "(0, ζ, 0)": {"ζ = 0": [0, 0, 0, 29, 32, 49, 51, 55, 62, 62, 87, 113, 125, 148, 154, 183, 189, 194, 216, 228, 230, 231, 240, 245], "ζ = 1/4*": [-14, 6, 20, 26, 34, 49, 50, 56, 61, 69, 88, 97, 132, 150, 157, 183, 187, 196, 216, 227, 230, 232, 237, 245], "ζ = 1/2*": [-37, -19, 29, 30, 36, 47, 51, 57, 59, 77, 90, 92, 134, 153, 161, 184, 184, 200, 218, 225, 226, 230, 236, 249], "ζ = 3/4*": [-50, -31, 26, 38, 41, 48, 51, 56, 57, 71, 92, 108, 132, 155, 161, 182, 184, 202, 211, 219, 225, 231, 241, 254], "ζ = 1": [-55, -35, 26, 42, 43, 48, 50, 54, 57, 70, 93, 114, 131, 155, 160, 181, 184, 204, 204, 220, 224, 231, 243, 257]}, "(0, 0, ζ)": {"ζ = 0": [0, 0, 0, 32, 38, 49, 51, 56, 62, 62, 87, 112, 125, 148, 162, 183, 189, 194, 204, 216, 230, 231, 238, 244], "ζ = 1/4*": [-9, 14, 18, 30, 31, 50, 50, 55, 60, 63, 88, 112, 127, 150, 161, 184, 191, 192, 204, 219, 230, 230, 238, 246], "ζ = 1/2*": [-33, -16, 25, 32, 38, 48, 50, 53, 57, 66, 89, 113, 129, 153, 160, 185, 187, 196, 204, 223, 226, 229, 240, 250], "ζ = 3/4*": [-50, -29, 24, 39, 45, 46, 50, 54, 55, 69, 92, 114, 130, 154, 160, 182, 184, 201, 204, 222, 225, 230, 242, 255], "ζ = 1": [-55, -35, 26, 42, 43, 48, 50, 54, 57, 70, 93, 114, 131, 155, 160, 181, 184, 204, 204, 220, 224, 231, 243, 257]}}, "density_of_states": {"bin_width_cm-1": 20, "percent_of_modes": [2, 9, 20, 4, 6, 3, 4, 5, 3, 12, 4, 17, 4], "percent_imaginary": 6.1}, "mean_frequency_cm-1": null, "zero_point_energy_meV_per_atom": null, "vibrational_entropy_J_per_K_mol_atoms": null, "isochoric_heat_capacity_J_per_K_mol_atoms": null}, "ground_state": {"method": "r²SCAN+rVV10", "program": "our DFT code", "energy_above_hull_meV_per_atom": 93, "magnetic_order": "none"}, "notes_on_the_results": {"notes": ["There are imaginary modes at 4 of the 5 wavevectors that were calculated. The lowest calculated mode is 55i cm⁻¹ at the zone-boundary point q = (0, 0, 1). It has 55% of its kinetic energy on Se and 43% on Ca. Ca moves furthest. So the crystal would distort at 0 K, unless zero-point motion prevents it. Heat can make such a structure stable, which harmonic phonons can't show.", "The sums over the modes don't count as values, since they need every mode to be real. With every imaginary mode, which is 6.1% of all, taken as a real one of the same size, the sums over the zone give a mean frequency of 125 cm⁻¹, a zero-point energy of 23.3 meV per atom, and at 298 K an entropy of 45.3 and a heat capacity of 23.9 J/(K·mol of atoms). The lowest gap in the spectrum runs from 135 to 148 cm⁻¹."]}, "run_times": {"this_property": ["Our DFT code, r²SCAN+rVV10 single point (8 atoms, 128 k-points): 35 s on 4 vCPUs (Intel Xeon).", "Our DFT code, r²SCAN+rVV10 single point, 57 runs: from 7 s (8 atoms, 128 k-points) to 31 s (16 atoms, 64 k-points) on 16 vCPUs, summing to 18 min.", "Our DFT code, r²SCAN DFPT permittivity and Born charges with their ground state (8 atoms, 5×5×5 k-mesh, further k-points of its own for the field's response): 27 s on 16 vCPUs (Intel Xeon).", "phonopy, phonon spectrum and thermal properties from given force constants (8 atoms): 4 s on 4 vCPUs (Intel Xeon).", "phonopy, phonon density of states from given force constants (8 atoms): 3 s on 4 vCPUs (Intel Xeon).", "phonopy, phonon dispersion from given force constants (8 atoms): 2 s on 4 vCPUs (Intel Xeon).", "Together these used 5.1 vCPU-hours."]}}